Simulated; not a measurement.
{"formula": "Bi2O2(SeO3)", "space_group": "Aem2", "property": "relaxed structure and ground state", "method": {"name": "LDA", "program": "dft", "in_general": "The crystal is relaxed with density functional theory in a plane-wave PAW code, using LDA, the local density approximation, with spin. DFT starts from a learned potential's guess (PET-MAD or PET-OMat) where that lies near the starting structure, and from the starting structure too where the guess goes far. A few collinear magnetic orders are tried wherever a moment survives, and the relaxation keeps the starting symmetry unless such an order lowers it. All this is at 0 K, for perfectly ordered crystals, without zero-point energy, spin–orbit coupling, a Hubbard U or long-range dispersion forces.", "caveats": ["Spin–orbit coupling, which is left out, may narrow this gap. In our tests on 266 insulators with bismuth, pooled over methods from PBE and r²SCAN to hybrids and G₀W₀, it took 0.45 eV off the gap in the median, and up to 1.7.", "Its PAW files were made for PBE, and in tests two programs' LDA formation energies typically differed by 0.01 eV per atom, and by 0.02 in oxides."]}, "structure": {"cell": {"a": 11.099, "b": 16.118, "c": 5.425}, "sites": [["Bi", "4c", 0.1168, 0.25, 0], ["Bi", "4c", 0.379, 0.25, 0.4846], ["Bi", "8d", 0.114, 0.085, 0.4752], ["Se", "8d", 0.3653, 0.0853, 0.9653], ["O", "4a", 0, 0, 0.2518], ["O", "4c", 0.2022, 0.25, 0.3759], ["O", "8d", 0.0075, 0.1631, 0.2111], ["O", "8d", 0.2394, 0.049, 0.1051], ["O", "8d", 0.2976, 0.1564, 0.7722], ["O", "8d", 0.429, 0.1469, 0.1864]], "relaxed_in": "LDA", "starting_structure": "a measured one from the Crystallography Open Database", "before_relaxation": {"space_group": "Aem2", "cell": {"a": 11.425, "b": 16.244, "c": 5.487}, "sites": [["Bi", "4c", 0.1211, 0.25, 0], ["Bi", "4c", 0.3767, 0.25, 0.4642], ["Bi", "8d", 0.1106, 0.0854, 0.4611], ["Se", "8d", 0.3582, 0.0867, 0.9544], ["O", "4a", 0, 0, 0.2511], ["O", "4c", 0.2027, 0.25, 0.3631], ["O", "8d", 0.0123, 0.1619, 0.1891], ["O", "8d", 0.2312, 0.0565, 0.0801], ["O", "8d", 0.3046, 0.155, 0.7471], ["O", "8d", 0.4191, 0.1487, 0.1661]]}}, "values": {"volume_Å3_per_atom": 15.16, "density_g_per_cm3": 7.9, "formation_energy_eV_per_atom": -1.384, "band_gap_eV": 2.71, "least_direct_gap_eV": 2.71, "magnetic_order": "none"}, "measured": ["Measured at an unlisted temperature: a = 11.425 Å, b = 16.244 Å and c = 5.487 Å (Rademacher et al., Zeitschrift für Kristallographie - New Crystal Structures 216, 29, 2001; COD 8100904). The relaxed volume is 4.7% smaller. In the measured cell, the relaxed fractional coordinates put every atom within 0.16 Å of its measured place."], "notes_on_the_results": {"notes": ["Relaxed Bi₂O₂(SeO₃): space group Aem2, 32 atoms in the primitive cell, 15.16 Å³ per atom, 7.90 g/cm³", "Neighbours: Bi1 has 7 O at 2.18 to 2.80 Å. Bi2 has 7 O (1 at 2.05, 4 at 2.35 to 2.38 and 2 at 2.92 Å). Bi3 has 8 O at 2.22 to 2.88 Å. Se has 3 O (1 at 1.69, 1 at 1.71 and 1 at 1.73 Å) [SeO₃ trigonal pyramid]. O1 and O3 have 4 Bi at 2.18 to 2.51 Å. O2 has 4 Bi (1 at 2.05, 1 at 2.25 and 2 at 2.88 Å, the nearest two 132° apart). O4 has 1 Se at 1.69 Å and 2 Bi at 2.51 and 2.66 Å. O5 has 1 Se at 1.73 Å and 3 Bi (1 at 2.35, 1 at 2.80 and 1 at 2.84 Å). O6 has 1 Se at 1.71 Å and 2 Bi at 2.38 and 2.92 Å. The shortest Bi–Bi distance is 3.69 Å.", "The strongest bonds, judged by their lengths, form layers, and the shortest contact between those is Se–O at 2.91 Å.", "Formation energy: −1.384 eV per atom, from rhombohedral Bi (space group R-3m), trigonal Se (space group P3_121) and O₂ molecules.", "Magnetism: no moments survive from a start with parallel spins.", "Band gap (LDA): 2.71 eV, direct, at the zone-boundary point k = (0.5, 1, 0). Spin–orbit coupling, which is left out, may narrow this gap. In our tests on 266 insulators with bismuth, pooled over methods from PBE and r²SCAN to hybrids and G₀W₀, it took 0.45 eV off the gap in the median, and up to 1.7. Here k is in the reciprocal axes of the conventional cell."]}, "run_times": {"this_calculation": ["The learned potential PET-MAD, first guess at the structure, which DFT may not use (32 atoms): 16 s on 4 vCPUs (AMD EPYC).", "LDA single point (32 atoms, 24 k-points, spin-polarised): 51 s on 4 vCPUs (AMD EPYC).", "LDA relaxation, 2 runs (32 atoms): 37 s (24 k-points, 10 steps) and 46 s (96 k-points, 2 steps) on 16 vCPUs (Intel Xeon).", "LDA single point with band energies, 2 runs (32 atoms, 24 k-points): 18 s (bands at 24 k-points) and 21 s (bands at 49 k-points) on 16 vCPUs (AMD EPYC).", "LDA single point with band energies (32 atoms, 24 k-points, bands at 7 k-points): 27 s on 4 vCPUs (AMD EPYC).", "Together these used 39 vCPU-minutes."]}}